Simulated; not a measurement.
{"formula": "LaZn2PN4", "space_group": "I-42m", "property": "orbital make-up of the electronic states", "method": {"name": "r²SCAN, with Löwdin's projections of the states", "program": "our DFT code", "known_error": "In our tests on 61 crystals, our DFT code and VASP agreed within 0.05 eV on a centre and 1 point on a share nine times in ten, but another choice of orbitals often changes a share by 10 to 60% of itself, and typically moves a centre by 0.1 eV, or by 0.3 for an early metal's d and 0.7 for a metal's p."}, "notes": ["Our DFT code projects the states on free atoms' orbitals, made orthogonal by Löwdin's method, and our own script averages over energy, so counts and shares are approximate.", "A shell's centre is the mean energy of the middle 80% of its filled states, over all its element's atoms, and its marks are the means around their 10% and 90% points. Its count includes its share of the bonds, so a formally empty shell has one too.", "What a shell has below the lowest energy that is counted, as in the 2s bands of N, O and F, is left out, so its count can be short.", "In our tests against measurement (in arXiv:1505.05245 and arXiv:2007.11150), r²SCAN put the d states of Zn and Cd 1.6 to 3.2 eV too high.", "Energies are from the valence-band top, and states are counted down to −12 eV, or −17 for Zn 3d. A shell may have gaps between its marks, so its centre is a mean and needn't be a level. Weight in a distant band can pull a mark far out, and the centre too.", "The shares of the highest filled and the lowest empty state are means over any states that are degenerate with them. Those within 0.3 eV can differ, since a flatter band nearby can outweigh that state.", "The d shell of La is wide enough to take in part of the neighbours' states, so its weight in the filled states can be too high.", "The f shell of La is empty in the free atom, so its count is mixed in from other states, and its weight in the filled states depends much on the projection.", "r²SCAN puts the empty f levels of La too low, so their share of the lowest empty states can be too high.", "The remaining notes are on the crystal's structure and ground state.", "The gap in r²SCAN is typically 20 to 30% too narrow, by our tests."], "caution": "Some of these results are doubtful; see the notes after them.", "structure": {"cell": {"a": 5.23, "c": 6.98}, "sites": [["La", "2a", 0, 0, 0], ["Zn", "4d", 0, 0.5, 0.25], ["P", "2b", 0, 0, 0.5], ["N", "8i", 0.1849, 0.1849, 0.3655]], "relaxed_in": "r²SCAN", "starting_structure": "a calculated one from the Alexandria database"}, "values": {"filled_shells": {"La 5d": {"electrons_per_atom": 1.6, "centre_eV": -3.58, "lower_mark_eV": -7.0, "upper_mark_eV": -1.2}, "La 4f": {"electrons_per_atom": 0.2, "centre_eV": -2.22, "lower_mark_eV": -5.8, "upper_mark_eV": -0.4}, "Zn 3d": {"electrons_per_atom": 9.9, "centre_eV": -6.35, "lower_mark_eV": -7.0, "upper_mark_eV": -4.8}, "P 3p": {"electrons_per_atom": 1.2, "centre_eV": -5.42, "lower_mark_eV": -7.2, "upper_mark_eV": -3.1}, "N 2p": {"electrons_per_atom": 4.4, "centre_eV": -3.2, "lower_mark_eV": -7.0, "upper_mark_eV": -0.7}}, "shares_within_0.3_eV_of_the_valence_band_top_percent": {"N 2p": 84, "Zn 3d": 7, "La 5d": 2, "La 4f": 2, "the rest": 4}, "shares_within_0.3_eV_of_the_conduction_band_bottom_percent": {"La 4f": 15, "N 2p": 7, "La 5d": 5, "Zn 3d": 1, "the rest": 72}, "shares_of_the_highest_filled_state_percent": {"N 2p": 86, "Zn 3d": 5, "La 4f": 4, "the rest": 4}, "shares_of_the_lowest_empty_state_percent": {"La 4f": 13, "La 5d": 4, "N 2p": 3, "Zn 3d": 1, "the rest": 80}}, "ground_state": {"method": "r²SCAN", "program": "our DFT code", "energy_above_hull_meV_per_atom": 0, "magnetic_order": "none"}, "notes_on_the_results": {"notes": ["The rest of the states lies in shells that aren't named, such as most elements' outer s, or in no orbital, as between the atoms. At the conduction-band bottom it is so large that the named shells are a poor description. Most metals' empty p shells aren't projected on, so their neighbours' counts and shares take in part of that weight."]}, "run_times": {"this_property": ["Our DFT code, r²SCAN single point with density of states (8 atoms, 7×7×7 k-mesh, 15×15×15 k-mesh for the density of states): 15 s on 16 vCPUs (AMD EPYC)."]}}